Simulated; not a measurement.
{"formula": "Ac3SbN2", "space_group": "Cmcm", "property": "refractive index and optical absorption", "method": {"name": "r²SCAN+rVV10 by independent particles, moved to HSE06's gap, without excitons, local fields, phonons or spin–orbit coupling", "program": "dft", "known_error": "In our tests on 54 crystals with direct gaps over 1.2 eV, it missed the refractive index measured below the gap by 3% on average, while Abbe numbers were about a quarter too high, and absorption near the edge was often only half the measured."}, "notes": ["If p, d or f levels of Sb form a band edge, spin–orbit coupling mixes them, which can brighten a weak or forbidden transition, though not one that parity forbids, and can shrink the spread between polarisations.", "The onsets share the error of HSE06's gap. In our tests on 150 semiconductors to which it gave 1 to 4 eV, HSE06 missed the measured gap by 0.3 eV on average, and was up to about 1 eV too narrow in ionic ones.", "The remaining notes are on the crystal's structure and ground state.", "The gap in r²SCAN+rVV10 is typically 20 to 30% too narrow, by our tests.", "With spin–orbit coupling a gap in r²SCAN+rVV10 is usually too narrow, so it needn't be nearer the real one than the gap without."], "caution": "Some of these results are doubtful; see the notes after them.", "structure": {"cell": {"a": 9.869, "b": 11.754, "c": 6.148}, "sites": [["Ac", "4c", 0, 0.1015, 0.25], ["Ac", "8g", 0.2163, 0.3944, 0.25], ["Sb", "4c", 0, 0.6813, 0.25], ["N", "8e", 0.1592, 0, 0]], "relaxed_in": "r²SCAN+rVV10", "starting_structure": "a calculated one from the Alexandria database"}, "values": {"refractive_index_at_long_wavelengths": 3.1, "electronic_permittivity": 9.63, "refractive_index_at_589_nm": 4.4, "refractive_index_at_589_nm_by_polarisation": {"along a": 4.44, "along b": 3.68, "along c": 4.98}, "birefringence_at_long_wavelengths": 0.201, "birefringence_at_589_nm": 1.292, "abbe_number": null, "onset_of_direct_absorption_at_1_per_μm_eV": 1.68, "onset_above_band_gap_eV": 0.16, "onset_of_direct_absorption_at_10_per_μm_eV": 2.09, "direct_absorption_at_589_nm_per_μm": 11, "efficiency_of_an_ideal_solar_cell_0.5_μm_thick_by_direct_absorption_percent": 26.2}, "ground_state": {"method": "r²SCAN+rVV10", "program": "dft", "energy_above_hull_meV_per_atom": 32, "magnetic_order": "none"}, "notes_on_the_results": {"notes": ["Every transition is moved up by 0.25 eV, which makes the least direct gap 1.58 eV, as in HSE06. The band gap in HSE06 is 1.52 eV, and without phonons nothing is absorbed between the two.", "The transition across r²SCAN+rVV10's least direct gap, at Γ, is weak: its Kane energy 2|p|²/m is 0.91 eV, as a mean over polarisations (0.00 along a, 0.00 along b and 2.7 along c). The first transition at that point whose mean Kane energy is 1 eV or more lies 0.22 eV higher.", "Some polarisation reaches 1 per μm at 1.61 eV, and at 1.97 eV all of them do, a spread of 0.36 eV. By axis, it is first reached at 1.97 eV along a, 1.74 eV along b and 1.61 eV along c.", "Up to 9 eV, the mean ε₂, smoothed by 0.1 eV, has peaks of 12 at 2.5 eV and 12 at 3.0 eV.", "Light of 589 nm lies above the direct gap, so the index there is the real part of a complex one, which we haven't tested and which can change fast with the wavelength. The mean index doesn't rise from 656 nm to 486, where it is 3.90 and 3.69, so it has no Abbe number.", "Sunlight (AM1.5G) offers 28.3 mA/cm² above the band gap of 1.52 eV, of which a film 500 nm thick on a mirror, with no reflection at its front, absorbs 23.4 by direct transitions. With only the radiative loss of a perfect absorber with that gap, a film's efficiency would be 26.2%.", "Spin–orbit coupling, which is left out, narrows the least direct gap by 0.14 eV, and may move the onsets by as much."]}, "run_times": {"this_property": ["HSE06 single point with band energies (12 atoms, 36 k-points, bands at 6 k-points): 72 s on 32 vCPUs (Intel Xeon).", "r²SCAN+rVV10 single point with independent-particle optics, 2 runs (12 atoms, 48 k-points): 61 s (1 k-point for the optics, 92 empty bands) and 19 min (135 empty bands, k·p interpolation between the k-points) on 4 vCPUs (Intel Xeon).", "Together these used 2.0 vCPU-hours."]}}